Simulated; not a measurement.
{"formula": "LaFe2Al9", "space_group": "P6/mmm", "property": "plasma frequency and Fermi velocity", "method": {"name": "r²SCAN", "program": "The DFT code and BoltzTraP2 26.3.1", "known_error": "In our tests on 28 metals, its plasma frequencies missed the measured ones by 13% in the median and were mostly too high, most of all in the magnets Fe and FeSn, at 1.7 and 2.6 times the measured."}, "notes": ["BoltzTraP2 interpolated the bands from 60 irreducible k-points. The sums over the Fermi surface are at 300 K, without spin–orbit coupling. The plasma frequency is Drude's, unscreened. All electrons are taken to have one mean free path λ, which isn't calculated. Correlations that make electrons heavier are left out.", "These are the figures of the magnetic order that is given, and can change much with that order.", "The remaining notes are on the crystal's structure and ground state.", "r²SCAN puts the magnetic metals Cr, Fe and Co too low in energy beside many of their compounds, so one that has been made can seem unstable, most of all where that element is among its competing phases.", "r²SCAN can give a metal moments that are too large, or that the real one lacks, and can choose the wrong order."], "structure": {"cell": {"a": 7.854, "c": 3.888}, "sites": [["La", "1a", 0, 0, 0], ["Fe", "2c", "1/3", "2/3", 0], ["Al", "3f", 0.5, 0, 0], ["Al", "6m", 0.2137, 0.4274, 0.5]], "relaxed_in": "r²SCAN", "starting_structure": "a calculated one from the Open Quantum Materials Database"}, "values": {"plasma_frequency_eV": 2.37, "rms_fermi_velocity_1e5_m_per_s": 3.48, "resistivity_times_mean_free_path_1e-16_ohm_m2": 35.5, "lowest_plasma_frequency_eV": 1.33, "highest_plasma_frequency_eV": 2.74, "resistivity_times_mean_free_path_along_best_axis_1e-16_ohm_m2": 26.5, "resistivity_times_mean_free_path_along_worst_axis_1e-16_ohm_m2": 110}, "ground_state": {"method": "r²SCAN", "program": "dft", "energy_above_hull_meV_per_atom": 33, "magnetic_order": "antiferromagnetic"}, "notes_on_the_results": {"notes": ["The plasma frequency is 2.74 eV in the ab plane and 1.33 along c, with a root mean square of 2.37. On their own k-mesh, these sums have 0.31 states per eV and atom at the Fermi level.", "The resistivity times λ is 26.5 × 10⁻¹⁶ Ω m² in the ab plane and 110 along c, with a harmonic mean of 35.5."]}, "run_times": {"this_property": ["r²SCAN single point with band energies, 2 runs (24 atoms, 7×7×7 k-mesh, spin-polarised): 27 s (bands at 28 k-points) and 33 s (bands at 60 k-points) on 16 vCPUs (AMD EPYC).", "BoltzTraP2, band interpolation and Boltzmann transport, 2 runs (24 atoms, 16 bands): 4 s (28 irreducible k-points) and 4 s (60 irreducible k-points) on 4 vCPUs (Intel Xeon).", "r²SCAN single point with band energies (24 atoms, 7×7×7 k-mesh, bands at 320 k-points, spin-polarised): 80 s on 16 vCPUs (AMD EPYC).", "Together these used 38 vCPU-minutes."]}}